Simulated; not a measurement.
{"formula": "ScB2", "space_group": "P6/mmm", "property": "the elastic constants, and the bulk, shear and Young's moduli", "method": {"name": "small strains, starting from the crystal as relaxed in vdW-DF-cx", "program": "VASP 6.6.1", "run_in": "vdW-DF-cx", "as_run": ["VASP strained the relaxed crystal, in vdW-DF-cx."], "in_general": "The cell is strained slightly along each independent direction, its atoms are relaxed, and the elastic constants are read from the stresses, in the ground state's own method and magnetic order. The moduli are Hill's means for a dense polycrystal at 0 K. They say how a perfect crystal gives at first, and nothing of when it yields or breaks. Our DFT code, VASP or ABINIT gives the forces and stresses, and our own scripts fit the constants to them. Outside our DFT code they also relax the atoms, and they correct VASP's stress for its cutoff."}, "notes": ["VASP strained the relaxed crystal, in vdW-DF-cx."], "structure": {"cell": {"a": 3.138, "c": 3.497}, "sites": [["Sc", "1a", 0, 0, 0], ["B", "2d", "1/3", "2/3", 0.5]], "relaxed_in": "vdW-DF-cx", "starting_structure": "a measured one from the Crystallography Open Database"}, "values": {"bulk_modulus_in_GPa": 196, "shear_modulus_in_GPa": 200, "Young's_modulus_in_GPa": 448}, "notes_on_the_results": {"notes": ["Elastic constants in GPa (atoms relaxed under strains of about 2%, x along a and y in the plane of a and b): C₁₁ = 503, C₁₂ = 48.8, C₁₃ = 71.6, C₃₃ = 380, C₄₄ = 191.", "A polycrystal, by Hill's mean: bulk modulus 196 GPa, shear modulus 200 GPa, Young's modulus 448 GPa, Poisson's ratio 0.12."]}, "run_times": {"this_calculation": ["The learned potential PET-OMat, finite-difference Hessian to precondition DFT's relaxation, 4 runs (3 atoms): 1 to 11 s each on 4 vCPUs (AMD EPYC), summing to 23 s.", "VASP, vdW-DF-cx relaxation in a fixed cell for the elastic constants, 4 runs (3 atoms, 11,109 k-points): from 58 s (1 step) to 8.0 min (2 steps) on 16 vCPUs, summing to 14 min.", "Together these used 3.8 vCPU-hours."]}}